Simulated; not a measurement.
{"material": "amorphous Ga₆₃Al₂₂Zn₁₅ oxide", "family": "amorphous oxide semiconductors", "design": {"base": "Ga", "second": "Zn", "second_percent": 15, "third": "Al", "third_percent": 22, "fourth": null, "fourth_percent": 0}, "nominal_atomic_percent": {"Al": 9.07, "Ga": 25.98, "O": 58.76, "Zn": 6.19}, "method": "The learned potential PET-MAD-S 1.6 cooled 6 melts of about 99 atoms (starting temperature 2900 to 3700 K) at 63 to 81 K/ps, with its pressure corrected to DFT's, to 45% of their starting temperature, and then to 300 K in a few ps. r²SCAN+rVV10 then relaxed each glass's atoms and volume at 0 K. Springs kept the hot anions from pairing. So fast a quench leaves more disorder than a real glass has, and the composition may really crystallise or unmix. VASP then calculated the cells in r²SCAN+rVV10 at one k-point, without spin. A cell counts as relaxed if no force is over 0.15 eV/Å. A learned potential proposes how the ions follow a strain or a field, and directions in which it slides are pinned. That can leave one cell's modulus a fifth too high. The moduli are Voigt's averages, an upper bound. Neighbours are counted within 1.32 times the cation's usual distance to its three nearest anions, and their means are over the cations. The mean bond length averages each kind of bond's median. The formation energy is from the elements' crystals and molecules, whose runs had their own cutoff and k-meshes, with no correction. The electrons' responses are plain r²SCAN's. The spectrum is of independent electrons on a finer mesh, with the empty bands raised by HSE06's shift. Tauc's line is fitted where α is 30,000 to 200,000 per cm, and no gap is given where it ends well below the cells' lowest transitions. The index is at 633 nm, from ε∞ in a finite field, with that spectrum's dispersion.", "check_against_measurements": {"summary": "Against measurements on dense films and bulk glasses of oxides and oxynitrides, this method's mean error, and its root-mean-square error in a change, were: density 1% low and 5% (45 cases); Young's modulus 18% low and 21% (29 cases); index 1% high and 3% (34 cases); dielectric constant κ 3% low and 37% (76 cases); Tauc gap 13% low and 23% (31 cases, and 1 with no value). Over amorphous materials of all sorts, they were 1% high and 2% for 50 bond lengths, and 1% high and 13% for 53 coordination numbers. No formation energy or thermal conductivity was compared.", "properties": {"density": {"bar": "met", "least_change_taken_as_resolved": "12%"}, "Young's modulus": {"bar": "missed, with an error in a change of 21% (23% among films), against a bar of 11% and 64% for predicting no change", "least_change_taken_as_resolved": "26%"}, "refractive index": {"bar": "missed, with an error in a change of 4.1% among films, against a bar of 3.5% and 19% for predicting no change", "least_change_taken_as_resolved": "7%"}, "dielectric constant κ": {"bar": "missed, with an error in a change of 37% (45% among films), against a bar of 15% and 90% for predicting no change", "least_change_taken_as_resolved": "57%"}, "mean bond length": {"bar": "missed, with an error in a change of 2.7% among films, against a bar of 2% and 22% for predicting no change", "least_change_taken_as_resolved": "4%"}, "mean coordination number": {"bar": "missed, with an error in a change of 13% (15% among films), against a bar of 10% and 69% for predicting no change", "least_change_taken_as_resolved": "17%"}}}, "density_g_per_cm3": {"mean": 4.828, "standard_error": 0.045, "cells": 6}, "youngs_modulus_gpa": {"mean": 120.054, "standard_error": 3.523, "cells": 6}, "refractive_index": {"mean": 1.841, "standard_error": 0.008, "cells": 4}, "static_dielectric_constant": {"mean": 10.82, "standard_error": 0.214, "cells": 4}, "mean_coordination": {"mean": 4.508, "standard_error": 0.042, "cells": 6}, "mean_bond_length_angstrom": {"mean": 1.882, "standard_error": 0.004, "cells": 6}, "formation_energy_ev_per_atom": {"mean": -2.232, "standard_error": 0.007, "cells": 6}, "reuss_lower_bound_on_youngs_modulus_gpa": 112.096, "neighbours": {"Al": {"O": {"number": 4.593, "median_distance_angstrom": 1.806}}, "Ga": {"O": {"number": 4.558, "median_distance_angstrom": 1.89}}, "O": {"Al": {"number": 0.713, "median_distance_angstrom": 1.806}, "Ga": {"number": 2.017, "median_distance_angstrom": 1.89}, "Zn": {"number": 0.431, "median_distance_angstrom": 1.971}}, "Zn": {"O": {"number": 4.167, "median_distance_angstrom": 1.971}}}, "notes_on_the_results": {"remarks": ["HSE06's highest filled and lowest empty levels at Γ, which may be a defect's, lie 3.75, 3.71, 3.74, 3.81 eV apart in the cells. It puts the six levels on each side of the gap 1.27 eV further apart, on average, than r²SCAN does.", "No Tauc gap is given, since the fitted line ends below the cells' lowest transitions.", "The cells' own indices are 1.854, 1.829, 1.827, 1.854, and those cells' mean density is 4.810 g/cm³."]}, "run_times": ["melt and quench on the learned potential PET-MAD-S 1.6 (with VASP's single points, to correct its pressure), 6 runs (97 to 102 atoms): 2,167 to 5,171 s each on 16 vCPUs (AMD EPYC, Intel Xeon).", "r²SCAN+rVV10 relaxation in VASP, 6 runs (97 to 102 atoms): 593 to 1,392 s each on 16 vCPUs (AMD EPYC, Intel Xeon).", "r²SCAN response to a field in VASP, 4 runs (97 to 102 atoms): 2,053 to 2,531 s each on 16 vCPUs (AMD EPYC).", "r²SCAN+rVV10 force constants in VASP, 4 runs (97 to 102 atoms): 928 to 1,431 s each on 16 vCPUs (AMD EPYC, Intel Xeon).", "r²SCAN+rVV10 elastic constants in VASP, 6 runs (97 to 102 atoms): 1,405 to 2,162 s each on 16 vCPUs (AMD EPYC, Intel Xeon).", "HSE06 levels in VASP, 4 runs (97 to 102 atoms): 212 to 717 s each on 16 vCPUs (AMD EPYC).", "r²SCAN optical spectrum in VASP, 4 runs (97 to 102 atoms): 1,361 to 2,135 s each on 16 vCPUs (AMD EPYC, Intel Xeon)."]}